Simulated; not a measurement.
{"formula": "ScPd2Sb", "space_group": "I4/mmm", "property": "relaxed structure and formation energy", "method": {"name": "r²SCAN", "program": "dft", "known_error": "On compounds other than oxides and halides in our tests, it missed measured formation enthalpies by 0.06 eV per atom and volumes by 1.6% on average. Its competing phases and elements may have used any of our builds. Put on one zero, their energies agreed within 0.13 meV per atom in nine of ten, but about one magnetic run in fifty ended in another state."}, "notes": ["A learned potential took the relaxation's first steps, and DFT finished it. No distortion of lower symmetry was looked for, except any that an order of spins or orbitals brings, so the crystal may be unstable against one.", "The values with spin–orbit coupling rest on a further run, with no atom moved. All the others leave it out.", "The hull is built from a list of measured and predicted phases of these elements, in the same method. Most of those were relaxed by a learned potential and then loosely by DFT, which in a few left the potential's cell as it was.", "In our tests the cohesive energies of 22 transition metals missed by 0.4 eV per atom on average, and a compound carries its elements' errors in proportion.", "The states at the Fermi level are averaged over about 0.1 eV.", "The formation energy is relative to hcp Sc (ferromagnetic in r²SCAN, unlike the real metal; the moments lower that metal by about 40 meV per Sc atom), fcc Pd (ferromagnetic in r²SCAN, unlike the real metal; the moments lower that metal by about 10 meV per Pd atom) and rhombohedral Sb."], "values": {"formation_energy_eV_per_atom": -0.863, "energy_above_hull_meV_per_atom": 91, "cohesive_energy_eV_per_atom": 4.56, "band_gap_eV": 0.0, "states_at_fermi_level_per_eV_per_atom": 0.19, "unenhanced_sommerfeld_coefficient_mJ_per_K2_per_mol_of_atoms": 0.45, "density_g_per_cm3": 8.9, "volume_Å3_per_atom": 17.7, "magnetic_order": "none", "formation_energy_with_spin_orbit_eV_per_atom": -0.856, "band_gap_with_spin_orbit_eV": 0.0, "states_at_fermi_level_with_spin_orbit_per_eV_per_atom": 0.19, "dimensions_of_bonding": 3, "is_polar": false, "nearest_neighbours_Å": {"Pd–Sb": 2.88, "Sc–Pd": 2.88}, "neighbours": {"Sc": "8 Pd at 2.88 Å and 4 Sb at 3.05 Å [cuboctahedron]", "Pd": "4 Sc at 2.88 Å, 4 Sb at 2.88 Å and 4 Pd at 3.05 Å [cuboctahedron]", "Sb": "8 Pd at 2.88 Å and 4 Sc at 3.05 Å [cuboctahedron]"}, "lowest_mixture_of_other_formulas": [{"formula": "ScPdSb", "space_group": "F-43m", "share_of_atoms": 0.562, "formation_energy_eV_per_atom": -1.141, "structure_is_from": "the Materials Project"}, {"formula": "ScPd5Sb", "space_group": "P4/mmm", "share_of_atoms": 0.438, "formation_energy_eV_per_atom": -0.713, "structure_is_from": "OQMD"}], "energy_above_that_mixture_meV_per_atom": 91}, "structure": {"cell": {"a": 4.313, "c": 7.613}, "sites": [["Sc", "2a", 0, 0, 0], ["Pd", "4d", 0, 0.5, 0.25], ["Sb", "2b", 0, 0, 0.5]], "relaxed_in": "r²SCAN", "before_relaxation": {"source": "a calculated one from the Alexandria database", "space_group": "I4/mmm", "cell": {"a": 4.374, "c": 7.545}, "sites": [["Sc", "2a", 0, 0, 0], ["Pd", "4d", 0, 0.5, 0.25], ["Sb", "2b", 0, 0, 0.5]]}}, "notes_on_the_results": {"notes": ["Another structure of this formula, one built by analogy in space group Fm-3m, lies 14 meV per atom above the crystal.", "No lower state came from starting with parallel spins.", "It has no gap, as the valence and conduction bands overlap, by at least 0.65 eV.", "With spin–orbit coupling it has no gap, as the valence and conduction bands overlap by at least 0.61 eV. Without it there is none, as they overlap by at least 0.65 eV. The two overlaps come from different k-points, so a change in them needn't all be the coupling's."]}, "run_times": {"relaxation_and_ground_state": ["The learned potential PET-MAD, first guess at the structure, which DFT may not use (4 atoms): 14 s on 4 vCPUs (Intel Xeon).", "r²SCAN single point, 4 runs (4 atoms): from 4 s (432 k-points, light settings) to 6 s (432 k-points, spin-polarised, light settings) on 4 vCPUs (AMD EPYC), summing to 21 s.", "r²SCAN relaxation (4 atoms, 600 k-points, 4 steps): 9 s on 4 vCPUs (AMD EPYC).", "r²SCAN relaxation (4 atoms, 3,456 k-points, 4 steps): 9 s on 16 vCPUs (AMD EPYC).", "r²SCAN single point with band energies, 3 runs (4 atoms, 600 k-points): from 5 s (bands at 14 k-points) to 11 s (bands at 307 k-points) on 4 vCPUs (AMD EPYC), summing to 21 s.", "r²SCAN single point with band energies (4 atoms, 600 k-points, bands at 865 k-points): 8 s on 16 vCPUs (AMD EPYC).", "r²SCAN single point with density of states (4 atoms, 2,025 k-points): 13 s on 4 vCPUs (AMD EPYC).", "r²SCAN+SOC single point with density of states (4 atoms, 2,025 k-points): 18 s on 16 vCPUs (Intel Xeon).", "r²SCAN+SOC single point with band energies (4 atoms, 2,025 k-points, bands at 11 k-points): 12 s on 16 vCPUs (AMD EPYC).", "Together these used 18 vCPU-minutes."]}}